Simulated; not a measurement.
{"material": "LiPt", "space_group": "P-6m2 (187)", "method": "Plane-wave PAW DFT in our DFT code, on a perfect, fully ordered crystal, which may really be disordered, or stable only at another pressure or temperature. The main method, r²SCAN, relaxed it at 0 K within its space group, and searched its primitive cell for a lower electronic or magnetic state. Its Fermi surface is in r²SCAN, PBEsol, LAK (the meta-GGA of Lebeda, Aschebrock and Kümmel), HSE06 and r²SCAN with spin–orbit coupling, all from that structure and any moments, with no further search. Spin–orbit coupling is left out unless it's named. The interpolated bands were cut into sheets at a row of energies, for a thermal mean at 295 K, and Chambers's formula was summed over the electrons' semiclassical orbits on them, without magnetic breakdown. Except in any section on phonons, the scattering isn't calculated. Every state is assumed to have either the same mean free path λ or the same relaxation time, whose size then cancels from the weak-field Hall coefficient.", "definitions": "The Hall tensor R is that of E = (R B) × J, and is negative for electrons. Its mean is a third of its trace. The Hall density is 1/|eR|, from that mean, and counts the carriers only for a single round pocket. ρλ is the resistivity times an equal path, and its mean is that of the mean conductivity. The Hall mobility is the size of the mean R over the mean resistivity, so in an anisotropic metal it mixes directions. It's left out where the anisotropy is extreme, or puts it above the mobility for every choice of axes. The ballistic conductance is per area of the named plane. x lies along a, y in the plane of a and b, and z at right angles to both.", "tests": "Our tests, as shares of a Hall tensor's largest component (or of 0.5e-10 m³/C, if that is more), for assumed scattering: in the main method, finer meshes and sheets moved about 4,000 metals' tensors at 0 K by a median 0.3%, about one in 100 by over 10%, and the worst by 56%. Our own sum over the triangles stands in for the orbits where the usual sheets failed, where ρλ differs over tenfold between directions, or where the tensors at 0 and 295 K lie very far apart. In PBEsol, VASP with BoltzTraP2 repeated 131 cells of up to 8 atoms within a median 2.5% for equal paths and 5% for equal times, though a tenth were over about 20% off, and the worst 73%. The finer settings moved the mean transverse magnetoresistance at 100 T nm by a median 0.3% of itself and up to 20%, where it's over 0.001%. HSE06's k-mesh is twice as coarse as the others', and neither it nor the phonons' meshes were tested.", "lab_check": "Our Hall coefficients missed their lab check, which was fixed beforehand for equal paths. In 15 nonmagnetic compounds at room temperature, two of them silicides and none an aluminide, the main method's differed from the measured ones by a median 59%, with one sign wrong, and 5 of 14 elements' signs were wrong too. For equal times the compounds' differed by 57%, with no sign wrong. With the phonons' own scattering they differed by 39%, with no sign wrong, in the 14 that gave a value. Most of the measurements are of films or were read off figures, and three doubtful ones were left out. Other studies of three of our worst misses, which we looked for only afterwards, differ from those used by up to tenfold and lie nearer to ours, so these figures may overstate our errors up to twofold.", "series": ["The Li–Pt system: Hall coefficients", "Crystals in P-6m2 with 1 Li and 1 X in the primitive cell: Hall coefficients"], "doubts": ["Some of these results are doubtful; see the notes after them."], "with_the_phonons'_scattering": {"method": "The linearised Boltzmann equation was solved at 295 K, at each functional's own 0 K lattice and without spin–orbit coupling, with harmonic phonons and their couplings from density-functional perturbation theory. It leaves out thermal expansion, anharmonicity, defects and all other scattering. The mean free path is ρλ over the resistivity, averaged over three axes.", "by_method": {"r²SCAN": {"Hall_coefficient_1e-10_m3_C": {"field along a": -1.1, "field along c": 2.19, "mean": -0.004}, "resistivity_uohm_cm": {"along a": 3.31, "along c": 11.4, "mean": 4.33}, "mean_free_path_nm": 24.1, "cell_lengths_A": [2.739, 2.739, 4.186]}, "PBEsol": {"Hall_coefficient_1e-10_m3_C": {"field along a": -0.801, "field along c": 1.95, "mean": 0.114}, "resistivity_uohm_cm": {"along a": 3.46, "along c": 11.0, "mean": 4.48}, "mean_free_path_nm": 22.7, "cell_lengths_A": [2.719, 2.719, 4.204]}, "RPBE": {"Hall_coefficient_1e-10_m3_C": {"field along a": -1.16, "field along c": 2.32, "mean": 0.005}, "resistivity_uohm_cm": {"along a": 3.58, "along c": 11.4, "mean": 4.64}, "mean_free_path_nm": 23.0, "cell_lengths_A": [2.78, 2.78, 4.275]}}, "the_resistivity's_lab_check": "This method missed its lab check. At room temperature the main method differed from the measured phonon-limited resistivities of 10 compounds by a factor of 1.6 on average (7 too low). Studies of one compound can differ by 70%. It differed from 16 less certain values, most of which include defects' resistance, by a factor of 1.9 on average (15 too low)."}, "Hall_coefficient_at_295_K_for_assumed_scattering_1e-10_m3_C": {"r²SCAN": {"equal_mean_free_paths": {"field along a": -1.63, "field along c": 1.14, "mean": -0.707}, "equal_relaxation_times": {"field along a": -0.654, "field along c": 2.17, "mean": 0.288}}, "PBEsol": {"equal_mean_free_paths": {"field along a": -1.59, "field along c": 1.18, "mean": -0.668}, "equal_relaxation_times": {"field along a": -0.56, "field along c": 2.08, "mean": 0.32}}, "LAK": {"equal_mean_free_paths": {"field along a": -1.66, "field along c": 1.12, "mean": -0.729}, "equal_relaxation_times": {"field along a": -0.674, "field along c": 2.14, "mean": 0.263}}, "HSE06": {"equal_mean_free_paths": {"field along a": -1.6, "field along c": 1.16, "mean": -0.681}, "equal_relaxation_times": {"field along a": -0.719, "field along c": 1.92, "mean": 0.161}}, "r²SCAN with spin–orbit coupling": {"equal_mean_free_paths": {"field along a": -1.8, "field along c": 1.24, "mean": -0.786}, "equal_relaxation_times": {"field along a": -0.777, "field along c": 1.64, "mean": 0.03}}}, "its_mean_for_equal_paths": {"sign": "All 5 methods with a value have it negative, though they share that assumption.", "range_across_methods_1e-10_m3_C": 0.118, "as_percent_of_their_mean_size": 17.0, "equal_times_give_the_opposite_sign_in": ["r²SCAN", "PBEsol", "LAK", "HSE06"]}, "by_band_in_r²SCAN_for_equal_paths": {"about": "The bands near the Fermi level, upwards in energy, but for those with next to no part. Two that a screw axis sticks together on a face of the zone count as one.", "bands": [{"percent_of_the_conductivity": 17.8, "part_of_the_mean_Hall_coefficient_1e-10_m3_C": 0.776}, {"percent_of_the_conductivity": 61.6, "part_of_the_mean_Hall_coefficient_1e-10_m3_C": -0.241}, {"percent_of_the_conductivity": 20.7, "part_of_the_mean_Hall_coefficient_1e-10_m3_C": -1.24}]}, "magnetoresistance": {"about": "The rise of the resistivity in a field, in % and to no finer than 0.001, for equal paths. It depends only on the field times the path. A mean is over fields and currents along x, y and z. These values have no lab check.", "transverse_mean": {"r²SCAN": {"100 T nm": 0.41, "1000 T nm": 15.0}, "PBEsol": {"100 T nm": 0.41, "1000 T nm": 15.0}, "LAK": {"100 T nm": 0.41, "1000 T nm": 15.0}, "HSE06": {"100 T nm": 0.41, "1000 T nm": 15.0}, "r²SCAN with spin–orbit coupling": {"100 T nm": 0.47, "1000 T nm": 14.0}}, "longitudinal_mean": {"r²SCAN": {"100 T nm": 0.01, "1000 T nm": 0.34}, "PBEsol": {"100 T nm": 0.01, "1000 T nm": 0.38}, "LAK": {"100 T nm": 0.01, "1000 T nm": 0.34}, "HSE06": {"100 T nm": 0.011, "1000 T nm": 0.34}, "r²SCAN with spin–orbit coupling": {"100 T nm": 0.015, "1000 T nm": 0.41}}, "in_r²SCAN_at_100_T_nm": {"field along x": {"current along x": 0.009, "current along y": 0.024, "current along z": 0.28}, "field along y": {"current along x": 0.024, "current along y": 0.009, "current along z": 0.28}, "field along z": {"current along x": 0.93, "current along y": 0.93, "current along z": 0.011}}}, "Fermi_surface": {"r²SCAN": {"rho_lambda_1e-16_ohm_m2": {"along a": 7.17, "along c": 33.4, "mean": 9.72}, "mean_speed_1e5_m_s": 9.82, "ballistic_conductance_1e15_S_m2": {"(0001)": 0.248, "(10-10)": 0.9, "(11-20)": 0.949, "(10-11)": 0.805}}, "PBEsol": {"rho_lambda_1e-16_ohm_m2": {"along a": 7.3, "along c": 31.4, "mean": 9.8}, "mean_speed_1e5_m_s": 9.23, "ballistic_conductance_1e15_S_m2": {"(0001)": 0.258, "(10-10)": 0.885, "(11-20)": 0.937, "(10-11)": 0.795}}, "LAK": {"rho_lambda_1e-16_ohm_m2": {"along a": 7.17, "along c": 34.8, "mean": 9.76}, "mean_speed_1e5_m_s": 9.9, "ballistic_conductance_1e15_S_m2": {"(0001)": 0.242, "(10-10)": 0.899, "(11-20)": 0.948, "(10-11)": 0.803}}, "HSE06": {"rho_lambda_1e-16_ohm_m2": {"along a": 7.13, "along c": 32.1, "mean": 9.63}, "mean_speed_1e5_m_s": 11.4, "ballistic_conductance_1e15_S_m2": {"(0001)": 0.256, "(10-10)": 0.907, "(11-20)": 0.955, "(10-11)": 0.813}}, "r²SCAN with spin–orbit coupling": {"rho_lambda_1e-16_ohm_m2": {"along a": 7.82, "along c": 37.2, "mean": 10.6}, "mean_speed_1e5_m_s": 9.03, "ballistic_conductance_1e15_S_m2": {"(0001)": 0.218, "(10-10)": 0.817, "(11-20)": 0.874, "(10-11)": 0.73}}}, "at_0_K": {"Hall_coefficient_1e-10_m3_C": {"r²SCAN": {"equal_mean_free_paths": {"field along a": -1.63, "field along c": 1.14, "mean": -0.709}, "equal_relaxation_times": {"field along a": -0.657, "field along c": 2.18, "mean": 0.288}}}, "largest_change_of_a_component_with_finer_meshes_and_sheets_in_r²SCAN": {"equal_mean_free_paths": {"1e-10_m3_C": 0.001, "percent_of_the_largest_component": 0.1}, "equal_relaxation_times": {"1e-10_m3_C": 0.001, "percent_of_the_largest_component": 0.1}}}, "copper_calculated_likewise": {"Hall_coefficient_at_295_K_1e-10_m3_C": {"with_the_phonons'_scattering": {"r²SCAN": -0.399, "PBEsol": -0.389, "RPBE": -0.477}, "equal_mean_free_paths": {"r²SCAN": -0.357, "PBEsol": -0.358, "LAK": -0.35, "HSE06": -0.375}, "equal_relaxation_times": {"r²SCAN": -0.452, "PBEsol": -0.453, "LAK": -0.444, "HSE06": -0.472}}, "transverse_magnetoresistance_at_100_T_nm_percent": {"r²SCAN": 0.027, "PBEsol": 0.027, "LAK": 0.027, "HSE06": 0.028}}, "structure_in_r²SCAN": {"conventional_cell": {"lengths_A": [2.7393, 2.7393, 4.1864], "angles_deg": [90.0, 90.0, 120.0]}, "primitive_vectors_A": [[2.7393, 0.0, 0.0], [-1.3697, 2.3723, 0.0], [0.0, 0.0, 4.1864]], "fractional_sites": [["Li", 0.0, 0.0, 0.0], ["Pt", 0.3333, 0.6667, 0.5]]}, "notes_on_the_results": {"doubts": ["The mean Hall coefficient's sign depends on the scattering: r²SCAN's for equal paths is the opposite of that for equal times and the phonons' own scattering in PBEsol, and so may be wrong.", "In r²SCAN its ρλ differs 4.7-fold between directions, so a polycrystal's Hall coefficient can lie far from this mean."]}, "run_times": ["r²SCAN relaxation of the crystal, with a search for lower electronic states, in our DFT code (2 atoms): 40 s on 32 vCPUs (Intel Xeon).", "r²SCAN Fermi sheets at 295 K, with their orbits in a magnetic field, in our DFT code (2 atoms): 24 s on 16 vCPUs (AMD EPYC 9R45).", "r²SCAN Fermi sheets at 0 K, with their orbits in a magnetic field, in our DFT code, 2 runs (2 atoms): 16 to 24 s each on 16 vCPUs (AMD EPYC, Intel Xeon).", "PBEsol Fermi sheets at 295 K, with their orbits in a magnetic field, in our DFT code (2 atoms): 26 s on 16 vCPUs (Intel Xeon).", "LAK Fermi sheets at 295 K, with their orbits in a magnetic field, in our DFT code (2 atoms): 77 s on 16 vCPUs (Intel Xeon).", "HSE06 Fermi sheets at 295 K, with their orbits in a magnetic field, in our DFT code (2 atoms): 26 s on 16 vCPUs (AMD EPYC).", "r²SCAN with spin–orbit coupling Fermi sheets at 295 K, with their orbits in a magnetic field, in our DFT code (2 atoms): 34 s on 16 vCPUs (AMD EPYC).", "r²SCAN phonons and their Hall coefficient, in our DFT code (2 atoms): 363 s on 32 vCPUs (AMD EPYC).", "PBEsol relaxation of the crystal, with a search for lower electronic states, in our DFT code (2 atoms): 15 s on 32 vCPUs (AMD EPYC).", "PBEsol phonons and their Hall coefficient, in our DFT code (2 atoms): 289 s on 32 vCPUs (AMD EPYC 9755).", "RPBE relaxation of the crystal, with a search for lower electronic states, in our DFT code (2 atoms): 20 s on 32 vCPUs (AMD EPYC).", "RPBE phonons and their Hall coefficient, in our DFT code (2 atoms): 345 s on 32 vCPUs (AMD EPYC 9755)."]}